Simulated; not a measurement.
{"formula": "Rb2PaUSe4", "space_group": "P2/m", "property": "altermagnetism and spin splitting", "method": {"name": "r²SCAN+rVV10", "program": "dft", "known_error": "Its classing of a given order agreed with a second analysis for all 137 antiferromagnets in our tests, so it is as sure as the calculated order and structure."}, "notes": ["These values belong to the calculated collinear order, which may well not be the real one, and another order would have others.", "The values leave out spin–orbit coupling.", "The remaining notes are on the crystal's structure and ground state.", "Few compounds of Pa have been made, so a missing competing phase is likelier than usual.", "A partly filled 5f shell has several states in r²SCAN, and a calculation can end in one that is up to 0.1 eV per atom above the lowest, with another gap and another ranking of the magnetic orders.", "The moments on protactinium and uranium are the spins alone, without the orbital moment, which opposes the spin and is usually as large or larger. The real moments on protactinium and uranium, and their order, may be quite different, or they may vanish.", "r²SCAN puts the filled 5f levels of protactinium and uranium too high and the empty ones too low, which can close a gap.", "r²SCAN+rVV10 can give a metal moments that are too large, or that the real one lacks, and can choose the wrong order."], "caution": "The crystal's structure or ground state is in some doubt; see the notes after the results.", "values": {"is_altermagnet": false, "largest_spin_moment_within_a_sphere_μB": 2.65}, "structure": {"cell": {"a": 7.33, "b": 4.188, "c": 8.402, "beta": 106.52}, "sites": [["Rb", "1a", 0, 0, 0], ["Rb", "1e", 0.5, 0.5, 0], ["Pa", "1f", 0, 0.5, 0.5], ["U", "1g", 0.5, 0, 0.5], ["Se", "2m", 0.2333, 0, 0.7053], ["Se", "2n", 0.2606, 0.5, 0.2947]], "relaxed_in": "r²SCAN+rVV10", "starting_structure": "a calculated one from the Alexandria database"}, "ground_state": {"method": "r²SCAN+rVV10", "program": "dft", "energy_above_hull_meV_per_atom": 15, "magnetic_order": "antiferromagnetic", "kind_of_order_is_decided_in_this_method": false}, "notes_on_the_results": {"notes": ["In the calculated order, spins are parallel out to 8.38 Å, and opposed in all of the Pa–Pa pairs at 8.40 Å and in all of the U–U pairs at 8.40 Å. The real crystal's pattern can be another.", "It isn't an altermagnet, since a translation takes one spin's atoms to the other's, which makes the two spins' bands the same at every k-point. None of the orders that were searched is one.", "The remaining notes are on the crystal's structure and ground state.", "The magnetic order is undecided, since the lowest states are too close to rank with confidence.", "Spin–orbit coupling takes the ground state's density of states at the Fermi level from 0.35 to 0.42 per eV per atom."]}}